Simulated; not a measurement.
{"formula": "GdCoSi2", "space_group": "Cmcm", "property": "surface energy and work function", "of": {"face": "(0 0 1)", "termination": "GdCoSi2, with GdCoSi2 at 1.99 Å beneath it as cut"}, "method": {"name": "r²SCAN on a slab", "program": "dft", "known_error": "In our r²SCAN tests on four faces of Fe and Ni, work functions were 0.25 to 1.0 eV too low, and Fe's mean surface energy matched measurement; other magnets' are untested."}, "notes": ["The slab was started in the crystal's magnetic order, and no other was tried at the face.", "The surface stress is rough: in our test on one face of a metal, it went from 0.8 to 1.9 N/m with the mesh and the thickness.", "The moments are sizes, for each element's outermost atoms, however deep those lie. Each is within a sphere whose radius is about 0.4 of its atom's shortest bond, so a change in that bond at the face changes the value by that alone.", "The cut breaks 18.3 Gd–Si (3.03 to 3.04 Å), 12.2 Gd–Co (3.07 Å), 6.1 Co–Si (2.29 Å) and 3.0 Si–Si (2.43 Å) bonds per nm², for the two new faces together.", "The slab is bare and stoichiometric. A learned potential (PET-OMat, with Tb for Gd) chose its cut and starting positions, from which r²SCAN relaxed it. A reconstruction may have been missed, and no other thickness was tried.", "The remaining notes are on the crystal's structure and ground state.", "r²SCAN can choose the wrong magnetic order in a metal."], "values": {"surface_energy_J_per_m2": 1.53, "work_function_eV": 4.0, "tensile_surface_stress_averaged_over_directions_N_per_m": 1.7, "outer_atoms_move_out_from_slab_middle_A": {"Si": -0.01, "Gd": -0.05, "Co": 0.06}, "moment_within_spheres_of_topmost_atoms_μB": {"Gd": 7.09}, "their_moment_within_spheres_in_the_crystal_μB": {"Gd": 7.08}}, "structure": {"cell": {"a": 4.052, "b": 16.2, "c": 3.983}, "sites": [["Gd", "4c", 0, 0.1082, 0.25], ["Co", "4c", 0, 0.3201, 0.25], ["Si", "4c", 0, 0.457, 0.25], ["Si", "4c", 0, 0.75, 0.25]], "relaxed_in": "r²SCAN", "starting_structure": "a calculated one from the Open Quantum Materials Database", "slab": {"atoms": 48, "thickness_A": 11.9, "surface_cell": {"a": 8.1, "b": 8.35, "gamma": 75.9}}}, "ground_state": {"method": "r²SCAN", "program": "dft", "energy_above_hull_meV_per_atom": 0, "magnetic_order": "antiferromagnetic"}, "run_times": {"this_property": ["The learned potential PET-OMat, first guess at the structure, which DFT may not use (16 atoms): 8 s on 4 vCPUs (AMD EPYC).", "The learned potential PET-OMat, screening and relaxations of candidate slabs, 5 runs: from 45 s (at most 96 atoms, 1 face) to 5.4 min (at most 96 atoms, 12 faces) on 16 vCPUs (AMD EPYC), summing to 9.3 min.", "r²SCAN relaxation in a fixed cell, 3 runs (25 k-points, spin-polarised, cell with vacuum): from 67 s (48 atoms, 5 steps) to 2.4 min (64 atoms, 5 steps) on 16 vCPUs (AMD EPYC), summing to 4.8 min.", "r²SCAN single point, 6 runs (spin-polarised): from 54 s (16 atoms, 833 k-points) to 12 min (64 atoms, 49 k-points, cell with vacuum) on 16 vCPUs, summing to 24 min.", "Together these used 10 vCPU-hours.", "These runs were for 3 cuts of its faces together."]}}